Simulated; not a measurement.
{"series": "Single impacts of Ar at 50 eV on α-quartz SiO₂(0001) with 9.7 geminal silanols per nm², after 9.7 exchanges per nm² of OH for Cl, along the normal", "what_changes": "the aim", "about": "These values are gathered from the members' own records, and the series may have further members that aren't given here. A pair of members is compared in the methods that have both. The methods disagree on it if two put it in opposite orders, each by more than any stated margin, and it's otherwise too close to tell if one is within that margin. Signs are counted likewise. A percentage is null where the mean size is within the margin. Agreement between methods doesn't show that they're right.", "quantities": [{"quantity": "the projectile's greatest depth beneath the host's highest atom, in Å", "methods_and_checks": ["Each value is from one trajectory of a neutral atom into a slab at rest, by Born–Oppenheimer dynamics in VASP in the functional that is named. It hasn't been checked against measurements."], "members": [{"member": "a point 0.1 Å from the highest Si atom", "note": "Its own record lists a doubt.", "r²SCAN": -0.97}, {"member": "point 1 of an evenly scattered sequence", "note": "Its own record lists a doubt.", "r²SCAN": 3.75}]}, {"quantity": "the greatest kinetic energy of any of the slab's atoms, in eV", "methods_and_checks": ["Each value is from one trajectory of a neutral atom into a slab at rest, by Born–Oppenheimer dynamics in VASP in the functional that is named. It hasn't been checked against measurements."], "members": [{"member": "a point 0.1 Å from the highest Si atom", "note": "Its own record lists a doubt.", "r²SCAN": 12.0}, {"member": "point 1 of an evenly scattered sequence", "note": "Its own record lists a doubt.", "r²SCAN": 23.19}]}, {"quantity": "the potential energy at the step with the greatest force on the projectile, in eV", "methods_and_checks": ["Single points in VASP on structures from one r²SCAN trajectory for each member, counted from the slab at rest and the projectile far away. All the methods share those structures, and what an impact leaves is partly chance, so their agreement doesn't make a jump between members a trend. No such energy has been checked against a measurement."], "members": [{"member": "a point 0.1 Å from the highest Si atom", "note": "Its own record lists a doubt.", "r²SCAN": 17.82, "r²SCAN+rVV10": 17.65, "PBEsol": 16.85, "RPBE": 18.4}, {"member": "point 1 of an evenly scattered sequence", "note": "Its own record lists a doubt.", "r²SCAN": 20.18, "r²SCAN+rVV10": 19.98, "PBEsol": 19.26, "RPBE": 20.98}], "agreement": {"margin": 0.2, "all methods": {"on_each_member's_sign": {"agree": 2, "disagree": 0}, "on_each_pair's_order": {"agree": 1, "disagree": 0}}, "r²SCAN+rVV10 against r²SCAN": {"on_each_member's_sign": {"agree": 2, "disagree": 0}, "on_each_pair's_order": {"agree": 1, "disagree": 0}, "mean_difference": -0.185, "mean_absolute_difference_as_percent_of_the_mean_size": 1.0, "mean_absolute_difference_in_changes_between_members_as_percent_of_their_mean_size": 1.3}, "PBEsol against r²SCAN": {"on_each_member's_sign": {"agree": 2, "disagree": 0}, "on_each_pair's_order": {"agree": 1, "disagree": 0}, "mean_difference": -0.945, "mean_absolute_difference_as_percent_of_the_mean_size": 5.0, "mean_absolute_difference_in_changes_between_members_as_percent_of_their_mean_size": 2.1}, "RPBE against r²SCAN": {"on_each_member's_sign": {"agree": 2, "disagree": 0}, "on_each_pair's_order": {"agree": 1, "disagree": 0}, "mean_difference": 0.69, "mean_absolute_difference_as_percent_of_the_mean_size": 3.6, "mean_absolute_difference_in_changes_between_members_as_percent_of_their_mean_size": 9.3}}}]}